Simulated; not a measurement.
{"formula": "Cu2Nb3Se6", "space_group": "Cmc2_1", "property": "Bader charges", "method": {"name": "r²SCAN, with Bader's analysis of the density", "program": "our DFT code", "known_error": "In our tests on over 100 crystals, our DFT code's and VASP's mean charges of an element differed by 0.01 e in the median, and by about 0.3 e at most, in perchlorates, where our DFT code's match a calculation with all the electrons."}, "notes": ["A Bader charge is not an oxidation state: in a salt it's usually smaller, and in an alloy it also counts how the atoms share the space.", "Our own script averages the atoms' charges, and gives any maximum of the density on a bond between two like atoms of a non-metal or metalloid to those atoms.", "Electrons between the atoms, as in an electride, count as an atom's unless the density has a maximum there."], "values": {"mean_charges_e": {"Cu": 0.43, "Nb": 1.4, "Se": -0.84}, "mean_basin_volumes_Å3": {"Cu": 14.4, "Nb": 14.6, "Se": 24.5}}, "structure": {"cell": {"a": 3.532, "b": 18.33, "c": 13.577}, "sites": [["Cu", "4a", 0, 0.0541, 0], ["Cu", "4a", 0, 0.2797, 0.0779], ["Nb", "4a", 0, 0.0568, 0.7914], ["Nb", "4a", 0, 0.2779, 0.2869], ["Nb", "4a", 0, 0.3914, 0.7897], ["Se", "4a", 0, 0.0534, 0.1706], ["Se", "4a", 0, 0.0582, 0.4122], ["Se", "4a", 0, 0.2785, 0.9064], ["Se", "4a", 0, 0.2826, 0.6656], ["Se", "4a", 0, 0.3835, 0.4134], ["Se", "4a", 0, 0.3925, 0.1677]], "relaxed_in": "r²SCAN", "starting_structure": "a calculated one from the Materials Project"}, "ground_state": {"method": "r²SCAN", "program": "our DFT code", "energy_above_hull_meV_per_atom": 4, "magnetic_order": "none"}, "run_times": {"this_property": ["Our DFT code, r²SCAN single point with Bader charges (22 atoms, 240 k-points): 38 s on 16 vCPUs (AMD EPYC)."]}}